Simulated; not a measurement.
{"formula": "Na2Hg3S4", "space_group": "Pbca", "property": "refractive index and optical absorption", "method": {"name": "r²SCAN by independent particles, moved to HSE06's gap, without excitons, local fields, phonons or spin–orbit coupling", "program": "dft", "known_error": "In our tests on 54 crystals with direct gaps over 1.2 eV, it missed the refractive index measured below the gap by 3% on average, while Abbe numbers were about a quarter too high, and absorption near the edge was often only half the measured."}, "notes": ["If p, d or f levels of Hg form a band edge, spin–orbit coupling mixes them, which can brighten a weak or forbidden transition, though not one that parity forbids, and can shrink the spread between polarisations.", "The onsets share the error of HSE06's gap. In our tests on 150 semiconductors to which it gave 1 to 4 eV, HSE06 missed the measured gap by 0.3 eV on average, and was up to about 1 eV too narrow in ionic ones.", "The remaining notes are on the crystal's structure and ground state.", "The gap in r²SCAN is typically 20 to 30% too narrow, by our tests."], "structure": {"cell": {"a": 7.444, "b": 14.014, "c": 8.293}, "sites": [["Na", "8c", 0.0664, 0.108, 0.3813], ["Hg", "4a", 0, 0, 0], ["Hg", "8c", 0.2325, 0.6917, 0.7273], ["S", "8c", 0.0104, 0.7317, 0.3984], ["S", "8c", 0.2372, 0.0154, 0.6554]], "relaxed_in": "r²SCAN", "starting_structure": "a calculated one from the Materials Project"}, "values": {"refractive_index_at_long_wavelengths": 2.43, "electronic_permittivity": 5.9, "refractive_index_at_589_nm": 2.68, "refractive_index_at_589_nm_by_polarisation": {"along a": 2.82, "along b": 2.68, "along c": 2.51}, "birefringence_at_long_wavelengths": 0.232, "birefringence_at_589_nm": 0.313, "abbe_number": null, "onset_of_direct_absorption_at_1_per_μm_eV": 2.27, "onset_above_band_gap_eV": 0.06, "onset_of_direct_absorption_at_10_per_μm_eV": 3.04, "direct_absorption_at_589_nm_per_μm": 0, "efficiency_of_an_ideal_solar_cell_0.5_μm_thick_by_direct_absorption_percent": 16.0}, "ground_state": {"method": "r²SCAN", "program": "dft", "energy_above_hull_meV_per_atom": 0, "magnetic_order": "none"}, "notes_on_the_results": {"notes": ["Every transition is moved up by 0.54 eV, which makes the least direct gap 2.23 eV, as in HSE06. That is also its band gap, to within 0.02 eV.", "The transition across r²SCAN's least direct gap, at Γ, is weak: its Kane energy 2|p|²/m is 0.95 eV, as a mean over polarisations (0.00 along a, 2.9 along b and 0.00 along c). That is summed over the 2 transitions within about 0.03 eV of the lowest. The first transition at that point whose mean Kane energy is 1 eV or more lies 0.39 eV higher.", "Some polarisation reaches 1 per μm at 2.23 eV, and at 2.71 eV all of them do, a spread of 0.48 eV. By axis, it is first reached at 2.59 eV along a, 2.23 eV along b and 2.71 eV along c.", "Up to 9 eV, the mean ε₂, smoothed by 0.1 eV, has a peak of 6.7 at 5.5 eV.", "The mean index rises by 0.2497 from 656 to 486 nm, for an Abbe number of 6.7, which doesn't count, since the crystal absorbs at or near those wavelengths.", "Sunlight (AM1.5G) offers 10.4 mA/cm² above the band gap of 2.21 eV, of which a film 500 nm thick on a mirror, with no reflection at its front, absorbs 9.1. With only the radiative loss of a perfect absorber with that gap, a film's efficiency would be 16.0%."]}, "run_times": {"this_property": ["HSE06 single point with band energies (36 atoms, 12 k-points, bands at 7 k-points): 58 s on 32 vCPUs (AMD EPYC).", "r²SCAN single point with independent-particle optics (36 atoms, 24 k-points, 12-point k-mesh for the optics, 362 bands, k·p interpolation between the k-points): 3.4 min on 4 vCPUs (AMD EPYC).", "r²SCAN single point with independent-particle optics (36 atoms, 24 k-points, 1 k-point for the optics, 61 empty bands): 28 s on 16 vCPUs (AMD EPYC).", "Together these used 52 vCPU-minutes."]}}